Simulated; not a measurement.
{"formula": "C32H22O2", "space_group": "P-1", "property": "effective masses", "method": {"name": "r²SCAN+rVV10 without spin–orbit coupling or phonons, as the bare bands' conductivity masses, averaged over each edge's carriers at 300 K", "program": "The DFT code and BoltzTraP2 26.3.1"}, "notes": ["A carrier's mass is the harmonic mean over directions.", "The distance to the next band is the least at one k-point, among the states within 0.1 eV of the edge.", "A density-of-states mass gives the effective density of states at 300 K, and can lie under the conductivity mass where a band isn't parabolic.", "Values are capped at 50 mₑ. A heavier mass is only rough, and the interpolation's noise can make it far too light.", "Coordinates of k are in the reciprocal axes of the conventional cell."], "caution": "Some of these results are doubtful; see the notes after them.", "values": {"electron_mass_mₑ": 2.2, "electron_masses_by_direction_mₑ": {"at 24° from [1−1−1]": 1.3, "at 32° from a": 2.0, "at 25° from [1−11]": 9.4}, "electron_density_of_states_mass_mₑ": 2.5, "effective_density_of_conduction_states_at_300_K_per_cm3": 9.8e+19, "conduction_bottom_at": "zone-boundary point k = (0, 0.5, 0.5)", "distance_to_the_next_conduction_band_eV": 0.03, "hole_mass_mₑ": 11, "hole_masses_by_direction_mₑ": {"at 2° from the normal to the bc plane": 5.2, "at 24° from b": 14, "at 3° from [01−1]": "over 50"}, "hole_density_of_states_mass_mₑ": 6.5, "effective_density_of_valence_states_at_300_K_per_cm3": 4.1e+20, "valence_top_at": "zone-boundary point k = (0, 0, 0.5)", "distance_to_the_next_valence_band_eV": 1.15}, "structure": {"cell": {"a": 3.858, "b": 9.51, "c": 14.077, "alpha": 79.31, "beta": 87.06, "gamma": 86.11}, "sites": [["C", "2i", 0.0087, 0.1508, 0.485], ["C", "2i", 0.0331, 0.3022, 0.4683], ["C", "2i", 0.1523, 0.9216, 0.4288], ["C", "2i", 0.1645, 0.0726, 0.4137], ["C", "2i", 0.1985, 0.3733, 0.3871], ["C", "2i", 0.227, 0.4201, 0.8509], ["C", "2i", 0.2705, 0.867, 0.2628], ["C", "2i", 0.2965, 0.3715, 0.9476], ["C", "2i", 0.3092, 0.8373, 0.359], ["C", "2i", 0.3466, 0.1505, 0.3324], ["C", "2i", 0.3568, 0.831, 0.0949], ["C", "2i", 0.361, 0.296, 0.3191], ["C", "2i", 0.3629, 0.3427, 0.7819], ["C", "2i", 0.4258, 0.7841, 0.1926], ["C", "2i", 0.4227, 0.7969, 0.9226], ["C", "2i", 0.4953, 0.7538, 0.0253], ["H", "2i", 0.0806, 0.638, 0.4784], ["H", "2i", 0.0612, 0.5164, 0.829], ["H", "2i", 0.1037, 0.9592, 0.2322], ["H", "2i", 0.2137, 0.4888, 0.3758], ["H", "2i", 0.1908, 0.9272, 0.073], ["H", "2i", 0.1947, 0.4294, 1.0035], ["H", "2i", 0.3012, 0.3808, 0.7069], ["H", "2i", 0.4863, 0.0927, 0.2817], ["H", "2i", 0.4213, 0.266, 0.1252], ["H", "2i", 0.5095, 0.3521, 0.258], ["H", "2i", 0.4653, 0.7419, 0.39], ["O", "2i", 0.2109, 0.891, 0.8887]], "relaxed_in": "r²SCAN+rVV10", "starting_structure": "a measured one from the Crystallography Open Database"}, "ground_state": {"method": "r²SCAN+rVV10", "program": "dft", "energy_above_hull_meV_per_atom": 201, "magnetic_order": "none"}, "notes_on_the_results": {"notes": ["Holes, whose edge lies at the zone-boundary point k = (0, 0, 0.5): 5.23 mₑ at 2° from the normal to the bc plane, 13.7 at 24° from b and 66 at 3° from [01−1], with a harmonic mean of 10.7. Their density-of-states mass, with all bands and valleys, is 6.49 mₑ. At the edge's own wavevector, the next band lies 1.19 eV lower. Among the states within 0.1 eV of the edge, that vertical distance falls to about 1.15 eV.", "The remaining notes are on the crystal's structure and ground state.", "Its volume ends 6% smaller than in the measured structure from which it began. The calculation leaves out thermal and zero-point expansion.", "In our tests on crystals of molecules, so narrow a gap in r²SCAN+rVV10 was typically 25 to 40% narrower than HSE06's, which may itself be too narrow."], "on_the_method": {"known_error": "We have no test on crystals of molecules or on bands as narrow as its holes', whose masses depend strongly on the functional, and whose real carriers often hop as small polarons."}}, "run_times": {"this_property": ["r²SCAN+rVV10 single point with band energies, 5 runs (56 atoms, 20 k-points): from 15 s (bands at 271 k-points) to 56 s (bands at 320 k-points) on 16 vCPUs, summing to 2.9 min.", "BoltzTraP2, band interpolation and Boltzmann transport (56 atoms, 4 bands, 559 irreducible k-points): 7 s on 4 vCPUs (AMD EPYC).", "Together these used 47 vCPU-minutes."]}}